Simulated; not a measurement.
{"material": "I4/mmm MoSi₂(101) on P6₃/mmc Zr(0001)", "family": "joints between two conductors", "design": {"substrate": "Zr", "film": "MoSi2", "fit": 1}, "method": "One abrupt interface between two stoichiometric slabs in vacuum, at 0 K, with the film strained to the substrate. Indices are on the axes of each space group's standard setting. Each crystal was relaxed beforehand in r²SCAN+rVV10 in VASP. The learned potential PET-MAD ranked its faces and endings, and with D3 chose the arrangement, and but for magnetic metals and some other magnets set the film's thinning and inner displacements and each slab's far face, which DFT holds as they are. r²SCAN+rVV10 in our DFT code (PAW, 480 eV, dipole correction) relaxed up to 6 Å on each side of the interface, and the same atoms of each slab alone, for up to three pairs of endings. The values are those of the pair with the highest work of separation less the cost of its two cuts, which is the potential's less what the bare slabs gain in DFT.", "check_against_measurements": {"summary": "The works were compared with published values for 30 pairs. The 6 pairs of solid elements, whose values rest on estimated surface energies, were 0.27 J/m² off (root mean square), but the 24 of a metal on a carbide, nitride or boride, mostly measured as liquid drops and then raised by 28% (the median by which the solid metals' calculated surface energies exceed their liquids' measured surface tensions), were 1.3 J/m² too high on average, and their differences hardly beat predicting none (1.15 against 1.26 J/m²). The work functions of 41 faces, nearly all of elements, were 0.31 eV off, and 0.11 eV too low on average. Works between other compounds, and the distance, are unchecked. About a fifth of the library was added after this comparison: most of its magnets, ordered alloys and semimetals, every crystal of over 24 atoms, and those with Pr, Nd or a noble gas.", "properties": {"work of separation": {"bar": "missed, with an error in a change of 1.18 J/m², against a bar of 0.45 and 1.44 for predicting no change", "least_change_taken_as_resolved": "1.45 J/m²"}, "contact potential": {"bar": "missed, with an error in a change of 0.41 eV, against a bar of 0.30 and 0.82 for predicting no change", "least_change_taken_as_resolved": "0.45 eV"}}}, "warnings": ["Nothing tests how far the two crystals would react in time, or whether this interface could be grown. Other faces, endings or oxygen contents can give very different values."], "substrate": {"formula": "Zr", "space_group": "P6_3/mmc", "lattice_lengths_A": [3.236, 3.236, 5.14], "face": "(0001)", "cells_in_the_ending": 1, "outer_planes_before_relaxing": "Zr, Zr at 2.6 Å", "bare_work_function_eV": 4.39}, "film": {"formula": "MoSi2", "space_group": "I4/mmm", "lattice_lengths_A": [3.198, 3.198, 7.817], "face": "(101)", "cells_in_the_ending": 1, "outer_planes_before_relaxing": "Si, Mo at 1.0 Å, Si at 2.0 Å, Si at 3.0 Å", "on_the_relaxed_bare_face": "each element's outermost atom lies at a depth of 0.0 Å for Si and 0.9 Å for Mo", "note": "The lattice lengths are the unstrained crystal's, and the bare levels the strained film's.", "bare_work_function_eV": 5.13}, "fit": "4 cells of MoSi₂(101) on 6 of Zr(0001), with [010] along [11-20], in 54.4 Å² and 78 atoms; the film is strained by +1.2% and −0.4% in the plane and −0.1% along its normal", "values": {"work_of_separation_J_per_m2": 4.28, "shortest_distance_across_A": 2.64, "contact_potential_eV": 0.73}, "standard_errors": {}, "definitions": {"work_of_separation_J_per_m2": "The energy to part the interface into two relaxed slabs, with the film still strained.", "shortest_distance_across_A": "The shortest distance between an atom of the substrate and one of the film.", "contact_potential_eV": "The film's work function less the substrate's, on the bare faces that join."}, "search": ["the learned potential PET-MAD, with D3's dispersion, relaxed 32 placings, and has a work of separation of 4.57 J/m² for this one", "Zr ends, before relaxing and in one cell of its face, in Zr, Zr at 2.6 Å", "MoSi₂ ends, before relaxing and in one cell of its face, in Si, Mo at 1.0 Å, Si at 2.0 Å, Si at 3.0 Å"], "other_endings": [], "bonding": "shortest distance across 2.64 Å (Si–Zr, the film's atom first); contacts within 1.17 times their covalent radii and 0.7 Å of both atoms' shortest: Si–Zr 25.7 per nm² at 2.64–3.20 Å, Mo–Zr 11.0 per nm² at 3.05–3.23 Å", "structure": {"cell_A": [[3.236, 0.0, 0.0], [0.0, 16.816, 0.0], [0.0, 0.0, 35.84]], "symbols": "Zr Zr Zr Zr Zr Zr Zr Zr Zr Zr Zr Zr Zr Zr Zr Zr Zr Zr Zr Zr Zr Zr Zr Zr Zr Zr Zr Zr Zr Zr Si Mo Si Si Mo Si Si Mo Si Si Mo Si Si Mo Si Si Mo Si Si Mo Si Si Mo Si Si Mo Si Si Mo Si Si Mo Si Si Mo Si Si Mo Si Si Mo Si Si Mo Si Si Mo Si", "substrate_atoms": 30, "positions_from_the_learned_potential_A": [[1.61, 0.93, 6.64], [0.0, 1.87, 9.07], [1.62, 0.93, 11.68], [3.08, 1.98, 14.12], [1.11, 0.95, 16.53], [3.22, 3.74, 6.64], [1.62, 4.67, 9.07], [3.24, 3.74, 11.68], [1.33, 4.72, 14.28], [2.55, 3.63, 16.82], [1.61, 6.54, 6.64], [0.0, 7.47, 9.07], [1.62, 6.54, 11.68], [2.83, 7.44, 14.37], [0.94, 6.42, 17.04], [3.22, 9.34, 6.64], [1.62, 10.27, 9.07], [-0.0, 9.34, 11.68], [1.78, 10.39, 14.12], [0.51, 9.35, 16.53], [1.61, 12.14, 6.64], [0.0, 13.08, 9.07], [1.62, 12.15, 11.68], [0.29, 13.13, 14.28], [2.3, 12.03, 16.83], [3.22, 14.95, 6.64], [1.62, 15.88, 9.07], [3.24, 14.95, 11.68], [2.02, 15.85, 14.37], [0.67, 14.83, 17.04], [0.81, 2.88, 29.2], [0.81, 5.32, 28.33], [2.43, 3.56, 27.42], [2.42, 5.96, 26.45], [0.81, 4.17, 25.43], [2.42, 2.38, 24.47], [2.43, 4.76, 23.5], [0.81, 2.96, 22.52], [0.82, 5.38, 21.55], [2.44, 3.53, 20.58], [2.45, 5.97, 19.64], [0.86, 4.28, 18.85], [0.81, 11.29, 29.2], [0.81, 13.73, 28.33], [2.43, 11.97, 27.42], [2.42, 14.37, 26.45], [0.81, 12.58, 25.43], [2.42, 10.79, 24.47], [2.42, 13.16, 23.5], [0.8, 11.36, 22.52], [0.79, 13.79, 21.55], [2.41, 11.93, 20.58], [2.4, 14.37, 19.65], [0.76, 12.68, 18.85], [2.42, 7.09, 29.2], [2.43, 9.52, 28.33], [0.81, 7.77, 27.42], [0.81, 10.16, 26.45], [2.42, 8.38, 25.43], [0.81, 6.59, 24.47], [0.81, 8.97, 23.49], [2.43, 7.17, 22.52], [2.43, 9.58, 21.48], [0.81, 7.78, 20.54], [0.8, 10.19, 19.55], [2.38, 8.36, 18.62], [2.42, 15.5, 29.2], [2.43, 1.11, 28.33], [0.81, 16.18, 27.42], [0.81, 1.76, 26.45], [2.42, 16.79, 25.43], [0.81, 14.99, 24.47], [0.81, 0.56, 23.49], [2.42, 15.58, 22.52], [2.42, 1.17, 21.48], [0.8, 16.18, 20.55], [0.82, 1.78, 19.55], [2.47, 16.77, 18.62]], "relaxed_positions_A": [[1.61, 0.93, 6.64], [0.0, 1.87, 9.07], [1.62, 0.93, 11.68], [3.12, 2.04, 14.15], [1.33, 0.95, 16.5], [3.22, 3.74, 6.64], [1.62, 4.67, 9.07], [3.24, 3.74, 11.68], [1.3, 4.77, 14.27], [2.56, 3.68, 16.79], [1.61, 6.54, 6.64], [0.0, 7.47, 9.07], [1.62, 6.54, 11.68], [2.85, 7.45, 14.35], [1.02, 6.46, 17.04], [3.22, 9.34, 6.64], [1.62, 10.27, 9.07], [0.0, 9.34, 11.68], [1.74, 10.45, 14.15], [0.29, 9.35, 16.5], [1.61, 12.14, 6.64], [0.0, 13.08, 9.07], [1.62, 12.15, 11.68], [0.32, 13.18, 14.27], [2.29, 12.09, 16.79], [3.22, 14.95, 6.64], [1.62, 15.88, 9.07], [3.24, 14.95, 11.68], [2.0, 15.86, 14.35], [0.6, 14.87, 17.04], [0.81, 2.82, 29.24], [0.81, 5.26, 28.37], [2.43, 3.5, 27.47], [2.43, 5.9, 26.5], [0.81, 4.11, 25.48], [2.43, 2.32, 24.51], [2.43, 4.71, 23.54], [0.81, 2.92, 22.55], [0.82, 5.35, 21.58], [2.44, 3.52, 20.61], [2.45, 5.95, 19.67], [0.86, 4.26, 18.86], [0.81, 11.23, 29.24], [0.81, 13.67, 28.37], [2.43, 11.91, 27.47], [2.43, 14.31, 26.5], [0.81, 12.52, 25.48], [2.43, 10.73, 24.51], [2.42, 13.12, 23.54], [0.8, 11.32, 22.55], [0.79, 13.75, 21.58], [2.41, 11.93, 20.61], [2.4, 14.36, 19.67], [0.75, 12.67, 18.86], [2.42, 7.03, 29.24], [2.43, 9.46, 28.37], [0.81, 7.71, 27.47], [0.81, 10.1, 26.5], [2.43, 8.32, 25.48], [0.81, 6.53, 24.51], [0.81, 8.92, 23.53], [2.43, 7.14, 22.55], [2.43, 9.55, 21.52], [0.81, 7.76, 20.58], [0.81, 10.18, 19.56], [2.39, 8.33, 18.68], [2.42, 15.44, 29.24], [2.43, 1.05, 28.37], [0.81, 16.12, 27.47], [0.81, 1.7, 26.5], [2.43, 16.73, 25.48], [0.81, 14.93, 24.51], [0.81, 0.51, 23.53], [2.42, 15.55, 22.55], [2.42, 1.14, 21.52], [0.8, 16.16, 20.58], [0.8, 1.77, 19.56], [2.46, 16.74, 18.68]], "largest_force_eV_per_A": 0.016}, "run_times": ["structure search with the learned potential PET-MAD and D3 (78 atoms): 138 s on 16 vCPUs (AMD EPYC).", "r²SCAN+rVV10 relaxation of a slab in our DFT code, 3 runs (30 to 78 atoms): 34 to 245 s each on 16 vCPUs (AMD EPYC, Intel Xeon).", "r²SCAN+rVV10 single point of a slab in our DFT code, 3 runs (30 to 78 atoms): 28 to 71 s each on 16 vCPUs (AMD EPYC, Intel Xeon)."]}